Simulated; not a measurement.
{"formula": "Sr2TiO4", "space_group": "I4/mmm", "property": "relaxed structure and ground state", "method": {"name": "vdW-DF3-opt2", "program": "VASP 6.6.1", "in_general": "The crystal is relaxed with density functional theory in VASP, a plane-wave PAW code, using vdW-DF3-opt2, a nonlocal van der Waals functional, with spin. DFT starts from a learned potential's guess (PET-MAD or PET-OMat) where that lies near the starting structure, and from the starting structure too where the guess goes far. A few collinear magnetic orders are tried wherever a moment survives, and the relaxation keeps the starting symmetry unless such an order lowers it. All this is at 0 K, for perfectly ordered crystals, without zero-point energy, spin–orbit coupling or a Hubbard U. VASP gives the energies, forces and stresses, and our own optimiser moves the atoms and the cell, with the stress corrected for the finite cutoff."}, "values": {"volume_Å3_per_atom": 13.54, "density_g_per_cm3": 5.03, "formation_energy_eV_per_atom": -3.315, "band_gap_eV": 2.01, "least_direct_gap_eV": 2.15, "magnetic_order": "none"}, "structure": {"cell": {"a": 3.884, "c": 12.572}, "sites": [["Sr", "4e", 0, 0, 0.3547], ["Ti", "2a", 0, 0, 0], ["O", "4c", 0, 0.5, 0], ["O", "4e", 0, 0, 0.1586]], "relaxed_in": "vdW-DF3-opt2", "starting_structure": "a measured one from the Crystallography Open Database", "before_relaxation": {"space_group": "I4/mmm", "cell": {"a": 3.884, "c": 12.6}, "sites": [["Sr", "4e", 0, 0, 0.355], ["Ti", "2a", 0, 0, 0], ["O", "4c", 0, 0.5, 0], ["O", "4e", 0, 0, 0.152]]}}, "measured": ["Measured at an unlisted temperature: a = 3.884 Å and c = 12.600 Å (Miwa et al., Journal of the European Ceramic Society, 2007; COD 1517788). The relaxed volume is 0.2% smaller. In the measured cell, the relaxed fractional coordinates put every atom within 0.09 Å of its measured place."], "notes_on_the_results": {"notes": ["Relaxed Sr₂TiO₄: space group I4/mmm, 7 atoms in the primitive cell, 13.54 Å³ per atom, 5.03 g/cm³", "Neighbours: Sr has 9 O (1 at 2.47, 4 at 2.67 and 4 at 2.75 Å). Ti has 6 O (4 at 1.94 and 2 at 1.99 Å) [TiO₆ octahedron]. O1 has 2 Ti at 1.94 Å (180° apart) and 4 Sr at 2.67 Å. O2 has 1 Ti at 1.99 Å and 5 Sr (1 at 2.47 and 4 at 2.75 Å). The shortest Sr–Ti distance is 3.30 Å, Sr–Sr 3.65 Å and Ti–Ti 3.88 Å.", "Formation energy: −3.315 eV per atom, from fcc Sr (space group Fm-3m), ω-Ti (space group P6/mmm; vdW-DF3-opt2 puts this form 12 meV per atom lower than hcp Ti) and O₂ molecules.", "Magnetism: no moments survive from a start with parallel spins.", "Band gap (vdW-DF3-opt2): 2.01 eV, indirect, from the zone-boundary point k = (0.5, 0.5, 0) to Γ. The least direct gap is 2.15 eV, at Γ. Here k is in the reciprocal axes of the conventional cell."]}, "run_times": {"this_calculation": ["VASP, vdW-DF3-opt2 single point, 2 runs (7 atoms): 32 s (75 k-points, spin-polarised, light settings) and 44 s (243 k-points) on 16 vCPUs.", "The learned potential PET-OMat, finite-difference Hessian to precondition DFT's relaxation (7 atoms): 8 s on 4 vCPUs (AMD EPYC).", "VASP, vdW-DF3-opt2 relaxation (7 atoms, 75 k-points, 3 steps): 62 s on 16 vCPUs (Intel Xeon).", "VASP, vdW-DF3-opt2 single point with band energies (7 atoms, 100 k-points, bands at 73 k-points): 48 s on 16 vCPUs (Intel Xeon).", "Together these used 50 vCPU-minutes."]}}